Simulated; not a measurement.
{"formula": "Sr2PtZn3Sn4", "space_group": "P-4m2", "property": "electric field gradients and quadrupole couplings", "method": {"name": "r²SCAN", "program": "dft", "known_error": "These runs use's own PAW data, which differ from the ground state's."}, "notes": ["The gradients are for atoms at rest. Vzz is the tensor's principal value of largest size. A coupling is the size of eQVzz/h, for the isotope's tabulated quadrupole moment Q (Stone, IAEA, INDC(NDS)-0833, 2021). A site's number counts its element's sites in the structure's order.", "Spin–orbit coupling is left out, which can move the gradients at and beside Pt and Sn. In our tests it moved some heavy elements' by next to nothing, and Bi's in Bi₂Se₃ by over half.", "We haven't compared a gradient at Pt with measurement, so the known error doesn't cover it."], "values": {"sites": {"Sr": {"Vzz_1e21_V_per_m2": -1.29, "asymmetry": 0.0, "isotope": "87Sr", "quadrupole_coupling_size_MHz": 9.55, "highest_NQR_line_MHz": 1.59}, "Pt": {"Vzz_1e21_V_per_m2": -4.03, "asymmetry": 0.0, "Vzz_axis": "along c"}, "Zn1": {"Vzz_1e21_V_per_m2": -2.48, "asymmetry": 0.0, "isotope": "67Zn", "quadrupole_coupling_size_MHz": 7.31, "highest_NQR_line_MHz": 2.19}, "Zn2": {"Vzz_1e21_V_per_m2": -2.11, "asymmetry": 0.04, "isotope": "67Zn", "quadrupole_coupling_size_MHz": 6.24, "highest_NQR_line_MHz": 1.87}, "Sn1": {"Vzz_1e21_V_per_m2": -17.9, "asymmetry": 0.0}, "Sn2": {"Vzz_1e21_V_per_m2": -15.9, "asymmetry": 0.0}, "Sn3": {"Vzz_1e21_V_per_m2": -2.1, "asymmetry": 0.12}}}, "structure": {"cell": {"a": 4.659, "c": 11.07}, "sites": [["Sr", "2g", 0, 0.5, 0.2371], ["Pt", "1a", 0, 0, 0], ["Zn", "1b", 0.5, 0.5, 0], ["Zn", "2g", 0, 0.5, 0.6382], ["Sn", "1c", 0.5, 0.5, 0.5], ["Sn", "1d", 0, 0, 0.5], ["Sn", "2g", 0, 0.5, 0.876]], "relaxed_in": "r²SCAN", "starting_structure": "a calculated one from the Alexandria database"}, "ground_state": {"method": "r²SCAN", "program": "dft", "energy_above_hull_meV_per_atom": 59, "magnetic_order": "none"}, "notes_on_the_results": {"notes": ["By Löwdin's projections in the DFT code, Pt's d orbitals hold 9.17 electrons, and dxy + dx²−y² − (dxz + dyz)/2 − dz² is +0.02, with z along the axis of Vzz. These counts move charge from anions to cations, so they compare only between sites with like neighbours, and to about 0.03 electron. A positive imbalance makes Vzz more positive, but uneven p orbitals, which aren't counted, often outweigh it.", "The gradient at Pt is what is left of large parts that cancel.", "At Sr, Zn1, Zn2, Sn1, Sn2 and Sn3, a coarser mesh of k-points may change the gradient by up to a quarter, or by 0.04 × 10²¹ V/m² where it is small."]}, "run_times": {"this_property": ["r²SCAN single point with electric field gradients (10 atoms, 1,620 k-points): 1.7 min on 4 vCPUs (Intel Xeon).", "r²SCAN single point with electric field gradients on a coarser k-mesh as a check (10 atoms, 768 k-points): 97 s on 4 vCPUs (Intel Xeon).", "r²SCAN single point (10 atoms, 384 k-points): 47 s on 4 vCPUs (AMD EPYC).", "Together these used 16 vCPU-minutes."]}}